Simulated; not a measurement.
{"formula": "C7H8Cu2N16", "space_group": "P-1", "property": "orbital make-up of the electronic states", "method": {"name": "r²SCAN+rVV10, with Löwdin's projections of the states", "program": "our DFT code", "known_error": "In our tests on 61 crystals, our DFT code and VASP agreed within 0.05 eV on a centre and 1 point on a share nine times in ten, but another choice of orbitals often changes a share by 10 to 60% of itself, and typically moves a centre by 0.1 eV, or by 0.3 for an early metal's d and 0.7 for a metal's p."}, "notes": ["Our DFT code projects the states on free atoms' orbitals, made orthogonal by Löwdin's method, and our own script averages over energy, so counts and shares are approximate.", "A shell's centre is the mean energy of the middle 80% of its filled states, over all its element's atoms, and its marks are the means around their 10% and 90% points. Its count includes its share of the bonds, so a formally empty shell has one too.", "Energies are from the valence-band top, and states are counted down to −12 eV. A shell may have gaps between its marks, so its centre is a mean and needn't be a level. Weight in a distant band can pull a mark far out, and the centre too.", "The shares of the highest filled and the lowest empty state are means over any states that are degenerate with them. Those within 0.3 eV can differ, since a flatter band nearby can outweigh that state.", "The rest of the states lies in shells that aren't named, such as most elements' outer s, or in no orbital, as between the atoms. Most metals' empty p shells aren't projected on, so their neighbours' counts and shares take in part of that weight.", "The remaining notes are on the crystal's structure and ground state.", "r²SCAN makes azides too stable beside N₂. So an azide can seem stable though the real one would release energy by giving off N₂.", "Without a U, the gap in r²SCAN+rVV10 of a compound with moments on an open d shell can be several times too narrow.", "r²SCAN+rVV10 can choose the wrong magnetic order, or give one to a crystal that really has none."], "caution": "Some of these results are doubtful; see the notes after them.", "structure": {"cell": {"a": 7.039, "b": 9.718, "c": 11.799, "alpha": 110.93, "beta": 96.98, "gamma": 102.15}, "sites": [["Cu", "2i", 0.1176, 0.3912, 0.1891], ["Cu", "2i", 0.2393, 0.5017, 0.9835], ["C", "2i", 0.1694, 0.9494, 0.7153], ["C", "2i", 0.1837, 0.2163, 0.3603], ["C", "2i", 0.244, 0.8782, 0.8692], ["C", "2i", 0.2489, 0.614, 0.4615], ["C", "2i", 0.2809, 0.4572, 0.5548], ["C", "2i", 0.2975, 0.6093, 0.5781], ["C", "2i", 0.3209, 0.9757, 0.813], ["N", "2i", -0.0095, 0.2004, 0.6515], ["N", "2i", 0.0146, 0.8417, 0.716], ["N", "2i", 0.0347, 0.3384, 0.0051], ["N", "2i", 0.0569, 0.7973, 0.8104], ["N", "2i", 0.0574, 0.7875, 0.072], ["N", "2i", 0.0785, 0.316, 0.7309], ["N", "2i", 0.1719, 0.4405, 0.8055], ["N", "2i", 0.1509, 0.9047, 0.1433], ["N", "2i", 0.206, 0.4734, 0.3719], ["N", "2i", 0.2254, 0.3792, 0.431], ["N", "2i", 0.2714, 0.5775, 0.1703], ["N", "2i", 0.3953, 0.284, 0.1537], ["N", "2i", 0.4098, 0.6774, 0.2458], ["N", "2i", 0.4615, 0.2262, 0.682], ["N", "2i", 0.4634, 0.3108, 0.0768], ["N", "2i", 0.4762, 0.6657, 1.0063], ["H", "2i", 0.1584, 1.0007, 0.6484], ["H", "2i", 0.1926, 0.16, 0.4249], ["H", "2i", 0.2895, 0.1936, 0.3006], ["H", "2i", 0.2403, 0.7103, 0.4378], ["H", "2i", 0.3138, 0.8609, 0.9476], ["H", "2i", 0.3069, 0.3999, 0.6158], ["H", "2i", 0.3408, 0.703, 0.6677], ["H", "2i", 0.4667, 0.0543, 0.8387]], "relaxed_in": "r²SCAN+rVV10", "starting_structure": "a measured one from the Crystallography Open Database"}, "values": {"filled_shells": {"Cu 3d": {"electrons_per_atom": 9.3, "centre_eV": -2.47, "lower_mark_eV": -4.7, "upper_mark_eV": -0.9}, "C 2p": {"electrons_per_atom": 2.8, "centre_eV": -5.83, "lower_mark_eV": -10.4, "upper_mark_eV": -1.8}, "N 2p": {"electrons_per_atom": 3.2, "centre_eV": -5.29, "lower_mark_eV": -8.9, "upper_mark_eV": -0.9}, "H 1s": {"electrons_per_atom": 0.7, "centre_eV": -7.16, "lower_mark_eV": -10.6, "upper_mark_eV": -5.0}}, "shares_within_0.3_eV_of_the_valence_band_top_percent": {"N 2p": 69, "Cu 3d": 26, "C 2p": 1, "the rest": 4}, "shares_within_0.3_eV_of_the_conduction_band_bottom_percent": {"Cu 3d": 49, "N 2p": 42, "C 2p": 1, "the rest": 8}, "shares_of_the_highest_filled_state_percent": {"N 2p": 66, "Cu 3d": 27, "C 2p": 1, "the rest": 6}, "shares_of_the_lowest_empty_state_percent": {"Cu 3d": 53, "N 2p": 35, "C 2p": 2, "the rest": 10}}, "ground_state": {"method": "r²SCAN+rVV10", "program": "our DFT code", "energy_above_hull_meV_per_atom": 419, "magnetic_order": "ferrimagnetic", "kind_of_order_is_decided_in_this_method": false}, "notes_on_the_results": {"notes": ["What a shell has below the lowest energy that is counted, as in the 2s bands of N, O and F, is left out, so its count can be short. That limit may run through a band here, so the marks and centres of C 2p and H 1s may depend on it.", "The remaining notes are on the crystal's structure and ground state.", "Its volume ends 6% smaller than in the measured structure from which it began. The calculation leaves out thermal and zero-point expansion.", "The magnetic order is undecided, since the lowest states are too close to rank with confidence."]}, "run_times": {"this_property": ["Our DFT code, r²SCAN+rVV10 single point with density of states (66 atoms, 60 k-points, 378-point k-mesh for the density of states, spin-polarised): 8.6 min on 16 vCPUs (Intel Xeon)."]}}